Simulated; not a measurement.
{"formula": "CaAgRhF6", "space_group": "P4_2nm", "property": "electric field gradients and quadrupole couplings", "method": {"name": "r²SCAN", "program": "dft", "known_error": "In our tests on 74 crystals, 83 quadrupole couplings of various elements lay typically 10% from the measured ones, and within 25% four times in five, though small ones can be far off."}, "notes": ["The gradients are for atoms at rest. Vzz is the tensor's principal value of largest size. A coupling is the size of eQVzz/h, for the isotope's tabulated quadrupole moment Q (Stone, IAEA, INDC(NDS)-0833, 2021). A site's number counts its element's sites in the structure's order.", "The remaining notes are on the crystal's structure and ground state.", "r²SCAN puts Cu's and Ag's filled d levels too high, so such a compound's gap is typically 1 to 2 eV too narrow, and can close."], "caution": "Some of these results are doubtful; see the notes after them.", "values": {"sites": {"Ag": {"Vzz_1e21_V_per_m2": -2.45, "asymmetry": 0.82}, "Ca": {"Vzz_1e21_V_per_m2": 1.61, "asymmetry": 0.13, "Vzz_axis": "at right angles to c", "isotope": "43Ca", "quadrupole_coupling_size_MHz": 1.59, "highest_NQR_line_MHz": 0.34}, "Rh": {"Vzz_1e21_V_per_m2": 2.57, "asymmetry": 0.09}, "F1": {"Vzz_1e21_V_per_m2": 14.1, "asymmetry": 0.31}, "F2": {"Vzz_1e21_V_per_m2": 13.1, "asymmetry": 0.35}, "F3": {"Vzz_1e21_V_per_m2": 14.6, "asymmetry": 0.32}}}, "structure": {"cell": {"a": 5.111, "c": 10.268}, "sites": [["Ag", "2a", 0, 0, 0], ["Ca", "2a", 0, 0, 0.3274], ["Rh", "2a", 0, 0, 0.664], ["F", "4c", 0.1767, 0.1767, 0.5151], ["F", "4c", 0.1895, 0.1895, 0.805], ["F", "4c", 0.2251, 0.2251, 0.1721]], "relaxed_in": "r²SCAN", "starting_structure": "a calculated one from the Alexandria database"}, "ground_state": {"method": "r²SCAN", "program": "dft", "energy_above_hull_meV_per_atom": 38, "magnetic_order": "none"}, "notes_on_the_results": {"notes": ["Among the atoms of Ca, Vzz lies along 2 different directions.", "Where the asymmetry is near 1, Vzz's sign and axis say little."]}, "run_times": {"this_property": ["r²SCAN single point with electric field gradients (18 atoms, 150 k-points): 24 s on 4 vCPUs (AMD EPYC)."]}}